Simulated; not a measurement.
{"formula": "FeTaSe3", "space_group": "P2_1/m", "property": "relaxed structure and formation energy", "method": {"name": "r²SCAN+rVV10", "program": "dft", "known_error": "On layered crystals in our tests, it missed measured formation enthalpies by 0.08 eV per atom and volumes by 1.9% on average. Its competing phases and elements may have used any of our builds. Put on one zero, their energies agreed within 0.13 meV per atom in nine of ten, but about one magnetic run in fifty ended in another state."}, "notes": ["A learned potential took the relaxation's first steps, and DFT finished it. No distortion of lower symmetry was looked for, except any that an order of spins or orbitals brings, so the crystal may be unstable against one.", "The values with spin–orbit coupling rest on a further run, with no atom moved and the spins started along c. All the others leave it out.", "The hull is built from a list of measured and predicted phases of these elements, in the same method. Most of those were relaxed by a learned potential and then loosely by DFT, which in a few left the potential's cell as it was.", "In our tests the cohesive energies of 22 transition metals missed by 0.4 eV per atom on average, and a compound carries its elements' errors in proportion.", "A label such as Se1 counts that element's sites, in the structure's order.", "The formation energy is relative to ferromagnetic bcc Fe, bcc Ta and trigonal Se.", "Our list of phases has no other structure of this formula, so none was compared.", "A non-collinear magnetic order, of which none was calculated, may be lower.", "r²SCAN+rVV10 can give a metal moments that are too large, or that the real one lacks, and can choose the wrong order."], "caution": "Some of these results are doubtful; see the notes after them.", "structure": {"cell": {"a": 6.998, "b": 3.51, "c": 9.862, "beta": 115.47}, "sites": [["Fe", "2e", 0.04, 0.25, 0.4051], ["Ta", "2e", 0.9627, 0.25, 0.812], ["Se", "2e", 0.2211, 0.25, 0.6794], ["Se", "2e", 0.3206, 0.25, 0.3326], ["Se", "2e", 0.7788, 0.25, 0.0001]], "relaxed_in": "r²SCAN+rVV10", "before_relaxation": {"source": "a calculated one, made by putting other elements into a structure from the Materials Project or the Crystallography Open Database and relaxing it with the learned potential PET-OMat", "space_group": "P2_1/m", "cell": {"a": 7.588, "b": 3.443, "c": 9.898, "beta": 112.31}, "sites": [["Fe", "2e", 0.0281, 0.25, 0.4113], ["Ta", "2e", 0.9763, 0.25, 0.8166], ["Se", "2e", 0.2103, 0.25, 0.675], ["Se", "2e", 0.2808, 0.25, 0.3219], ["Se", "2e", 0.7907, 0.25, 0.0012]]}}, "values": {"formation_energy_eV_per_atom": -0.705, "energy_above_hull_meV_per_atom": 11, "cohesive_energy_eV_per_atom": 4.98, "band_gap_eV": 0.0, "states_at_fermi_level_per_eV_per_atom": 0.1, "unenhanced_sommerfeld_coefficient_mJ_per_K2_per_mol_of_atoms": 0.23, "density_g_per_cm3": 7.19, "volume_Å3_per_atom": 21.87, "magnetic_order": "antiferromagnetic", "kind_of_order_is_decided_in_this_method": true, "net_moment_μB_per_formula_unit": 0.0, "formation_energy_with_spin_orbit_eV_per_atom": -0.703, "band_gap_with_spin_orbit_eV": 0.0, "states_at_fermi_level_with_spin_orbit_per_eV_per_atom": 0.08, "dimensions_of_bonding": 2, "is_polar": false, "nearest_neighbours_Å": {"Fe–Se": 2.36, "Ta–Se": 2.57}, "neighbours": {"Fe": "4 Se (1 at 2.36, 2 at 2.41 and 1 at 2.44 Å), 2 Ta at 2.76 Å and 2 Fe at 2.79 Å [FeSe₄ tetrahedron, angles 94 to 120°]", "Ta": "6 Se at 2.57 to 2.67 Å and 2 Fe at 2.76 Å [TaSe₆ octahedron, angles 84 to 105°]", "Se1": "3 Fe (2 at 2.41 and 1 at 2.44 Å) and 1 Ta at 2.65 Å", "Se2": "1 Fe at 2.36 Å and 2 Ta at 2.57 Å", "Se3": "3 Ta (2 at 2.63 and 1 at 2.67 Å)"}, "shortest_distances_of_other_pairs_Å": {"Ta–Ta": 3.51}, "lowest_mixture_of_other_formulas": [{"formula": "TaSe2", "space_group": "P6_3/mmc", "share_of_atoms": 0.6, "formation_energy_eV_per_atom": -0.938, "structure_is_from": "the Materials Project"}, {"formula": "FeSe", "space_group": "P4/nmm", "share_of_atoms": 0.4, "formation_energy_eV_per_atom": -0.382, "structure_is_from": "the Materials Project"}], "energy_above_that_mixture_meV_per_atom": 11}, "notes_on_the_results": {"notes": ["The states at the Fermi level are averaged over about 0.1 eV. Its bands overlap so little that this average may be what gives it most of them, so they and the Sommerfeld coefficient are only rough.", "Through its 4 Se, Fe shares edges with 2 Fe and 2 Ta, and corners with 2 Fe (Fe–Se–Fe 94°) and 1 Ta. Through its 6 Se, Ta shares edges with 2 Fe and 4 Ta, and a corner with 1 Fe.", "The strongest bonds, judged by their lengths, form layers, and the shortest contact between those is Se–Se at 3.63 Å.", "It has no gap, as the valence and conduction bands overlap, by at least 0.05 eV.", "With spin–orbit coupling it has no gap, as the valence and conduction bands overlap by at least 0.02 eV. Without it there is none, as they overlap by at least 0.05 eV. The two overlaps come from different k-points, so a change in them needn't all be the coupling's.", "Its bands, in r²SCAN+rVV10, touch or overlap only slightly, and that functional can close a real gap."]}, "run_times": {"relaxation_and_ground_state": ["r²SCAN+rVV10 single point, 21 runs: from 11 s (10 atoms, 192 k-points, light settings) to 81 s (20 atoms, 96 k-points, spin-polarised, light settings) on 4 vCPUs, summing to 14 min.", "r²SCAN+rVV10 single point, 3 runs (spin-polarised, light settings): from 74 s (40 atoms, 56 k-points) to 2.0 min (20 atoms, 120 k-points) on 16 vCPUs, summing to 4.8 min.", "r²SCAN+rVV10 relaxation, 3 runs (10 atoms, spin-polarised): from 50 s (160 k-points, 11 steps) to 79 s (480 k-points, 4 steps) on 16 vCPUs, summing to 3.0 min.", "r²SCAN+rVV10 relaxation, 3 runs (10 atoms, 168 k-points): from 64 s (9 steps) to 2.2 min (spin-polarised, 7 steps) on 4 vCPUs, summing to 5.1 min.", "r²SCAN+rVV10 relaxation, 2 runs (20 atoms, spin-polarised): 6 s (240 k-points, 2 steps) and 11 s (98 k-points, 13 steps) on one H100 GPU.", "r²SCAN+rVV10 single point with band energies, 2 runs (10 atoms, 480 k-points, spin-polarised): 62 s (bands at 57 k-points) and 72 s (bands at 288 k-points) on 16 vCPUs (AMD EPYC).", "r²SCAN+rVV10 single point with band energies (10 atoms, 480 k-points, bands at 34 k-points, spin-polarised): 83 s on 4 vCPUs (AMD EPYC 9R45).", "r²SCAN+rVV10 single point with density of states (10 atoms, 96 k-points, 768-point k-mesh for the density of states, spin-polarised): 11 s on one H100 GPU.", "r²SCAN+rVV10+SOC single point with density of states (10 atoms, 96 k-points, 768-point k-mesh for the density of states): 9.2 min on 16 vCPUs (AMD EPYC).", "r²SCAN+rVV10+SOC single point with band energies (10 atoms, 96 k-points, bands at 14 k-points): 24 min on 4 vCPUs (Intel Xeon Platinum 8488C).", "Together these used 8.1 vCPU-hours and 28 s of an H100."]}}